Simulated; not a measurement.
{"formula": "NaBr", "space_group": "Fm-3m", "property": "the elastic constants, and the bulk, shear and Young's moduli", "method": {"name": "small strains, starting from the crystal as relaxed in PBE+D3", "program": "our DFT code", "run_in": "PBE+D3", "as_run": ["Our DFT code strained the relaxed crystal, in PBE+D3."], "in_general": "The cell is strained slightly along each independent direction, its atoms are relaxed, and the elastic constants are read from the stresses, in the ground state's own method and magnetic order. The moduli are Hill's means for a dense polycrystal at 0 K. They say how a perfect crystal gives at first, and nothing of when it yields or breaks. Our DFT code, VASP or ABINIT gives the forces and stresses, and our own scripts fit the constants to them. Outside our DFT code they also relax the atoms, and they correct VASP's stress for its cutoff."}, "notes": ["Our DFT code strained the relaxed crystal, in PBE+D3."], "structure": {"cell": {"a": 5.897}, "sites": [["Na", "4a", 0, 0, 0], ["Br", "4b", 0.5, 0.5, 0.5]], "relaxed_in": "PBE+D3", "starting_structure": "a measured one from the Crystallography Open Database"}, "values": {"bulk_modulus_in_GPa": 23, "shear_modulus_in_GPa": 14, "Young's_modulus_in_GPa": 34}, "notes_on_the_results": {"notes": ["Elastic constants in GPa (atoms relaxed under strains of about 1%): C₁₁ = 51.8, C₁₂ = 9.3, C₄₄ = 10.0.", "A polycrystal, by Hill's mean: bulk modulus 23.4 GPa, shear modulus 13.6 GPa, Young's modulus 34.1 GPa, Poisson's ratio 0.26."]}, "run_times": {"this_calculation": ["Our DFT code, PBE+D3 relaxation in a fixed cell for the elastic constants, 2 runs (2 atoms, 7×7×7 k-mesh, 1 step): 3 s each on 4 vCPUs (Intel Xeon)."]}}